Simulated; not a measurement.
{"series": "the O 1s line of O that is bonded to three Al and one Si at an interface, from that of the amorphous Al₂O₃ there, by the stack", "what_changes": "the stack, and the atom's own place and strain", "about": "These values are gathered from the members' own records, and the series may have further members that aren't given here. A pair of members is compared in the methods that have both. The methods disagree on it if two put it in opposite orders, each by more than any stated margin, and it's otherwise too close to tell if one is within that margin. Signs are counted likewise. A percentage is null where the mean size is within the margin. Agreement between methods doesn't show that they're right.", "quantities": [{"quantity": "its shift, in eV", "methods_and_checks": [{"for": ["O160 in a stack of Al₂O₃ on 4H-SiC(0001), 0.8 Å into the amorphous Al₂O₃ from interface 1"], "about": "XPS binding energies by ΔSCF in VASP 6.6.1, with plane waves to 420 eV and PAW potentials, in the screened hybrid HSE06, the meta-GGA r²SCAN and the GGA PBEsol, each self-consistent. A binding energy is the total energy with one core electron taken from one atom, less the ground state's, with the atoms held. The valence electrons relax about the hole. The hole is spherical and has no spin, and the other core electrons are frozen, so there are no multiplets, spin–orbit splittings, satellites or widths. The structures were relaxed beforehand in our DFT code's HSE06. The runs have the one k-point (¼, ¼, ¼). The electron leaves the cell, and the hole's periodic images are removed by this study's own solution of Komsa and Pasquarello's model, with the layers' calculated optical permittivities. That leaves a lone hole at its nearest interface, with the thick layer on each side going on for ever, and with any layer of under 8.5 Å between them as it is. No layer has free carriers. Each binding energy is calculated as a difference from the same line in a gas, and put on an absolute scale by the measured O 1s at 539.9 eV in H₂O (as given in Huang, J. Chem. Theory Comput., 20, 7990, 2024). A shift uses no measured value. The valence edge of 4H-SiC is its bulk's, at the layer's middle in the clean stack, in each functional's own bands, and a crystal's includes spin–orbit coupling. Its distance from this cell's last filled level is our DFT code's, with r²SCAN's for PBEsol. A measurement from the Fermi level is higher by that level's height over the edge. Against measurements, this study's HSE06 values (r²SCAN's at metals) were off on average by 0.32 eV (28.4%) in 55 shifts of atoms at interfaces or defects (with the right sign in 50 of the 51 of 0.3 eV or more), 0.33 eV (12.1%) in 16 shifts between layers (with the right sign in 16 of the 16 of 0.3 eV or more) and 0.42 eV (42% of a typical shift of 1 eV) in 38 lines counted from another element's or from a metal's Fermi level. Our marks are 25% with nine right signs in ten for each of the first two groups, and 0.5 eV for the third. By those, the first misses. Without GeO₂'s values, whose miss led us to change Ge's PAW file, the first group was 0.29 eV (26.6%) off, and the first misses. 49 more measured values have no calculated one. A measured peak's assignment to a bonding is itself often inferred, and some were measured on another shell, as Ga's and Ge's 3d. Of the shifts in the first two groups, O's 12 were 0.50 eV (32.1%) off. As a test of the frozen core, HSE06's shifts between gas molecules were set against all-electron ΔSCF in PySCF: O 1s was, on average over 15 shifts, 0.02 eV (1%) off. Each value is one atom's, in one small model, and atoms of one bonding differ by a few tenths of an eV in a glass. The core is frozen but for the hole."}, {"for": ["O241 in a stack of amorphous Al₂O₃ on amorphous Si₃N₄, 1.6 Å into the amorphous Al₂O₃ from interface 1"], "about": "XPS binding energies by ΔSCF in VASP 6.6.1, with plane waves to 420 eV and PAW potentials, in the screened hybrid HSE06, the meta-GGA r²SCAN and the GGA PBEsol, each self-consistent. A binding energy is the total energy with one core electron taken from one atom, less the ground state's, with the atoms held. The valence electrons relax about the hole. The hole is spherical and has no spin, and the other core electrons are frozen, so there are no multiplets, spin–orbit splittings, satellites or widths. The structures were relaxed beforehand in our DFT code's HSE06. The runs have the one k-point (¼, ¼, ¼). The electron leaves the cell, and the hole's periodic images are removed by this study's own solution of Komsa and Pasquarello's model, with the layers' calculated optical permittivities. That leaves a lone hole at its nearest interface, with the thick layer on each side going on for ever, and with any layer of under 8.5 Å between them as it is. No layer has free carriers. Each binding energy is calculated as a difference from the same line in a gas, and put on an absolute scale by the measured O 1s at 539.9 eV in H₂O (as given in Huang, J. Chem. Theory Comput., 20, 7990, 2024). A shift uses no measured value. The valence edge of amorphous Si₃N₄ is its bulk's, at the layer's middle in the clean stack, in each functional's own bands, and a crystal's includes spin–orbit coupling. Its distance from this cell's last filled level is our DFT code's, with r²SCAN's for PBEsol. A measurement from the Fermi level is higher by that level's height over the edge. Against measurements, this study's HSE06 values (r²SCAN's at metals) were off on average by 0.32 eV (28.4%) in 55 shifts of atoms at interfaces or defects (with the right sign in 50 of the 51 of 0.3 eV or more), 0.33 eV (12.1%) in 16 shifts between layers (with the right sign in 16 of the 16 of 0.3 eV or more) and 0.42 eV (42% of a typical shift of 1 eV) in 38 lines counted from another element's or from a metal's Fermi level. Our marks are 25% with nine right signs in ten for each of the first two groups, and 0.5 eV for the third. By those, the first misses. Without GeO₂'s values, whose miss led us to change Ge's PAW file, the first group was 0.29 eV (26.6%) off, and the first misses. 49 more measured values have no calculated one. A measured peak's assignment to a bonding is itself often inferred, and some were measured on another shell, as Ga's and Ge's 3d. Of the shifts in the first two groups, O's 12 were 0.50 eV (32.1%) off. As a test of the frozen core, HSE06's shifts between gas molecules were set against all-electron ΔSCF in PySCF: O 1s was, on average over 15 shifts, 0.02 eV (1%) off. Each value is one atom's, in one small model, and atoms of one bonding differ by a few tenths of an eV in a glass. The core is frozen but for the hole."}], "members": [{"member": "O160 in a stack of Al₂O₃ on 4H-SiC(0001), 0.8 Å into the amorphous Al₂O₃ from interface 1", "note": "The disorder of so small a cell leaves a built-in field of about 0.9 V/nm in the film, in HSE06, which shifts its levels with depth.", "HSE06": -0.32, "r²SCAN": -0.29, "PBEsol": -0.28}, {"member": "O241 in a stack of amorphous Al₂O₃ on amorphous Si₃N₄, 1.6 Å into the amorphous Al₂O₃ from interface 1", "note": "Its offsets depend much on the model, and shouldn't be taken for a real stack's. It puts Al₂O₃'s conduction edge over 1 eV under Si₃N₄'s, where this study's stacks of each on Si imply about 0.3 eV."}]}]}